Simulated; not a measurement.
{"formula": "BiInO4", "space_group": "Cmmm", "property": "vacancy", "of": {"defect": "In vacancy", "charge": 0}, "method": {"name": "r²SCAN supercell, relaxed in a fixed cell", "program": "dft", "known_error": "In 25 pure metals the vacancy's energy was 0.3 eV from the measured one on average and up to 1.1 eV off; no alloy or metallic compound was checked, and of magnetic compounds only two oxides, whose O vacancies were 0.3 and 0.9 eV too high."}, "notes": ["The values leave out spin–orbit coupling."], "caution": "The crystal's structure or ground state is in some doubt; see the notes after the results.", "structure": {"cell": {"a": 6.795, "b": 7.052, "c": 3.347}, "sites": [["Bi", "2a", 0, 0, 0], ["In", "2c", 0.5, 0, 0.5], ["O", "4g", 0.303, 0, 0], ["O", "4j", 0, 0.1907, 0.5]], "relaxed_in": "r²SCAN", "starting_structure": "a calculated one from the Open Quantum Materials Database"}, "values": {"formation_energy_with_its_atom_put_in_its_element_eV": null, "element_as": null, "change_of_net_moment_muB": null}, "ground_state": {"method": "r²SCAN", "program": "dft", "energy_above_hull_meV_per_atom": 27, "magnetic_order": "none"}, "notes_on_the_results": {"notes": ["Its energy isn't settled. It seems to shift the Fermi level of so small a supercell, which can make its energy far too high. In a supercell of 48 atoms that repeats every 9.5 Å, the calculation gave 9.64 eV for the vacancy, against tetragonal In (space group I4/mmm). A lone vacancy's energy in this crystal may be very different, so nothing here counts as a value. A learned potential (PET-OMat) gave DFT its first guess.", "The remaining notes are on the crystal's structure and ground state.", "The ground state's bands, in r²SCAN, touch or overlap only slightly, and that functional can close a real gap."]}, "run_times": {"this_property": ["The learned potential PET-OMat, relaxations of a supercell with a vacancy (47 atoms, 1 defect position): 57 s on 16 vCPUs (AMD EPYC).", "r²SCAN relaxation in a fixed cell, 3 runs (3×3×3 k-mesh): from 17 s (47 atoms, 5 steps) to 2.6 min (47 atoms, 13 steps) on 16 vCPUs (Intel Xeon), summing to 3.4 min.", "r²SCAN single point, 2 runs (6 atoms): 5 s (216 k-points) and 17 s (1,728 k-points) on 4 vCPUs (Intel Xeon).", "r²SCAN single point, 2 runs (47 atoms): 12 s (3×3×3 k-mesh) and 3.6 min (6×6×6 k-mesh) on 16 vCPUs (Intel Xeon).", "Together these used 2.2 vCPU-hours.", "Its runs, timed or not, include those on the perfect crystal, but not any shared ones behind its element's energy."]}}